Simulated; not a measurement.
{"formula": "SrFeAgP", "space_group": "P4/nmm", "property": "magnetocrystalline anisotropy and orbital moments", "method": {"name": "r²SCAN with spin–orbit coupling, in the projected form, by second variation, summed by tetrahedra", "program": "dft", "known_error": "On 20 ferromagnetic metals in our tests, given their measured structures and orders, it had the measured easy direction for 16 and the anisotropy constant within a factor of two for 10, but another order can reverse its sign. r²SCAN has no unique form for spins that can tilt. On 60 random magnets with small cells, in the DFT code but with smearing, older PAW data and coarser k-meshes, the spin–orbit part in its multicollinear form, which we trust less, differed from the projected form's by a median of 21%, and had the other sign for 6. In the projected form, second variation came within 10% of self-consistent runs for 56 of the 58 of those that had both."}, "notes": ["In the calculated order, spins are opposed in half of the Fe–Fe pairs at 2.73 Å and in all at 3.86 Å. The real crystal's pattern can be another.", "The anisotropy is for 0 K, and includes the dipolar energy. We haven't tested the orbital moments against measurements.", "The remaining notes are on the crystal's structure and ground state.", "r²SCAN puts the magnetic metals Cr, Fe and Co too low in energy beside many of their compounds, so one that has been made can seem unstable, most of all where that element is among its competing phases.", "In square sheets of Fe in tetrahedra, r²SCAN gives moments that are too large, and often a gap. Real crystals with such sheets are mostly metals, with smaller moments or, as in FeSe and LiFeAs, no magnetic order.", "r²SCAN can give a metal moments that are too large, or that the real one lacks, and can choose the wrong order."], "caution": "The crystal's structure or ground state is in some doubt; see the notes after the results.", "structure": {"origin_choice": 2, "cell": {"a": 3.865, "c": 11.175}, "sites": [["Sr", "2c", 0.25, 0.25, 0.2515], ["Fe", "2a", 0.75, 0.25, 0], ["Ag", "2b", 0.75, 0.25, 0.5], ["P", "2c", 0.25, 0.25, 0.8863]], "relaxed_in": "r²SCAN", "starting_structure": "a calculated one from the Alexandria database"}, "values": {"anisotropy_constant_MJ_per_m3": 0.28, "anisotropy_energy_meV_per_magnetic_atom": 0.14, "easy_axis": "[1 −1 0]", "hard_axis": "[110]", "direction_is_clear_of_the_k_point_error": true, "orbital_moments_μB": {"spins along [1 −1 0]": {"Fe": 0.06}, "spins along c": {"Fe": 0.052}}}, "ground_state": {"method": "r²SCAN", "program": "dft", "energy_above_hull_meV_per_atom": 109, "magnetic_order": "antiferromagnetic"}, "notes_on_the_results": {"notes": ["Spin–orbit coupling is added to the collinear state by second variation. In r²SCAN the spin moments within atomic spheres are Fe ±2.48 μB.", "The easiest direction is [1 −1 0]. Spins along c cost 0.145 meV per magnetic atom more, and along [110], the hardest, 0.162. The barrier between the first two is K = 0.278 MJ/m³, to within about 0.007 from the k-points and how they are summed. The order has less symmetry than the crystal, and these directions are for one of its domains.", "In meV per magnetic atom, the energy along c less that along [1 −1 0] is made of +0.118 from spin–orbit coupling in second variation with smearing, −0.006 from removing the smearing and +0.033 from the dipolar fields between the atoms (without a sample's shape). Half the change in each element's spin–orbit energy is Sr +0.008, Fe +0.097, Ag +0.000, P +0.012. That splits what two elements cause together equally between them, and would add up to the first part if second order were exact.", "Orbital moments are means over a site's atoms, projected on orthogonalised (Löwdin) atomic orbitals, in second variation, and positive where parallel to the atom's spin.", "The dipolar part is summed over the spin density of the run without spin–orbit coupling. It leaves out each atom's field on itself, taking an atom to be all the points that lie nearest to it. With touching spheres as the atoms, it would be +0.031 meV per magnetic atom, in place of +0.033.", "In its projected form, r²SCAN sees the spin density only along the direction that is being tested, so a tilt of the spins away from that direction has no exchange field.", "The finest k-mesh has 1,024 points. The directions' energies are summed on it by tetrahedra, which have no smearing but converge more slowly with the k-mesh. The density, the spin and orbital moments and the elements' shares have a Gaussian smearing of 0.1 eV. The PAW data and the cutoff, of 561 eV, are the defaults of the DFT code.", "The remaining notes are on the crystal's structure and ground state.", "In its magnetic order, a distortion strains the crystal by up to 0.9%, which is averaged out in the structure that is given."]}, "run_times": {"this_property": ["r²SCAN single point (16 atoms, 128 k-points, spin-polarised): 26 s on 8 vCPUs (Intel Xeon).", "NumPy and SciPy, dipolar sum over the spin density: 5 s on 8 vCPUs (Intel Xeon).", "r²SCAN single point with force-theorem magnetic anisotropy, continued from the converged state, 2 runs (16 atoms, 128 k-points, spin-polarised): 90 s and 5.8 min (1,024-point k-mesh for the non-self-consistent bands) on 8 vCPUs (Intel Xeon).", "Together these used 63 vCPU-minutes."]}}